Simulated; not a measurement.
{"formula": "K2PtBr4", "space_group": "P4/mmm", "property": "dielectric response", "method": {"name": "r²SCAN perturbation theory for the field, and r²SCAN+rVV10 finite displacements for the vibrations, at 0 K", "program": "dft", "known_error": "In our tests against measurements, in r²SCAN, electronic permittivities under 5, in transition metals' compounds, were typically 10% off (4 crystals), and static ones under 20 were 4% off (85, mostly measured at room temperature)."}, "notes": ["The indices and the reflectance, at normal incidence, hold well below the gap and above the vibrations, and the polarisability is by Clausius and Mossotti's relation. A single permittivity is a mean over directions, and the single index and the reflectance follow from the mean electronic permittivity. The principal indices are listed lowest first, and the birefringence is their spread.", "Tensors have x along a and y in the plane of a and b, and a Born tensor is that of the atom at its site's listed position, with a row for each direction of the field.", "The listed frequencies are harmonic, at Γ and transverse, with each degenerate set given once. Stability away from Γ wasn't calculated.", "The values leave out spin–orbit coupling.", "The remaining notes are on the crystal's structure and ground state.", "In our tests on compounds of Rh, Ir, Pd, Pt or Au with oxygen or a halogen, the gap in r²SCAN+rVV10 was typically 30 to 50% narrower than HSE06's, which may itself be too wide.", "With spin–orbit coupling a gap in r²SCAN+rVV10 is usually too narrow, so it needn't be nearer the real one than the gap without."], "values": {"static_permittivity": 5.03, "electronic_permittivity": 3.02, "ionic_permittivity": 2.0, "refractive_index": 1.74, "principal_refractive_indices": [1.614, 1.798, 1.798], "birefringence": 0.184, "reflectance_below_the_gap": 0.073, "electronic_polarisability_Å3_per_formula_unit": 21.9, "static_permittivity_tensor": [[5.51, 0, 0], [0, 5.51, 0], [0, 0, 4.05]], "electronic_permittivity_tensor": [[3.23, 0, 0], [0, 3.23, 0], [0, 0, 2.61]], "born_charges_e": [{"site": "K", "mean": 1.16, "tensor": [[0.64, 0, 0], [0, 1.6, 0], [0, 0, 1.25]]}, {"site": "Pt", "mean": 0.49, "tensor": [[0.9, 0, 0], [0, 0.9, 0], [0, 0, -0.35]]}, {"site": "Br", "mean": -0.7, "tensor": [[-0.79, -0.36, 0], [-0.36, -0.79, 0], [0, 0, -0.54]]}], "infrared_active_frequencies_cm-1": [80, 88, 110, 132, 138, 228], "permittivity_that_each_adds": [1.07, 0.15, 0.17, 0.33, 0.2, 0.08], "other_optical_frequencies_cm-1": [56, 65, 74, 111, 130, 186, 206], "highest_polar_longitudinal_frequency_cm-1": 233}, "measured": ["The measured static permittivity is 4.2, along c, by far-infrared reflectance, on a single crystal (Adams and Hills, Journal of the Chemical Society, Dalton Transactions, 1977).", "The measured static permittivity is 7.06, in the basal plane, by far-infrared reflectance, on a single crystal (Adams and Hills, Journal of the Chemical Society, Dalton Transactions, 1977).", "A static permittivity can change greatly with temperature where a phonon is soft.", "Measured: highest zone-centre phonon 232 cm⁻¹ (vibrational spectroscopy).", "Measured: highest zone-centre phonon 232 cm⁻¹ (powder, far-infrared transmission)."], "structure": {"cell": {"a": 7.329, "c": 4.235}, "sites": [["K", "2e", 0, 0.5, 0.5], ["Pt", "1a", 0, 0, 0], ["Br", "4j", 0.2364, 0.2364, 0]], "relaxed_in": "r²SCAN+rVV10", "starting_structure": "a calculated one from the Materials Project"}, "ground_state": {"method": "r²SCAN+rVV10", "program": "dft", "energy_above_hull_meV_per_atom": 36, "magnetic_order": "none"}, "notes_on_the_results": {"notes": ["Of the 2.00 that the ions add to the mean permittivity, 1.07 comes from the vibration at 80 cm⁻¹ (kinetic energy 57% K, 26% Br and 16% Pt), 0.33 from that at 132 cm⁻¹ (58% K and 34% Br) and 0.20 from that at 138 cm⁻¹ (68% Br and 30% K). The polar vibrations' mean frequency, weighted by what each adds and taken over inverse squares, is 93 cm⁻¹.", "The lowest optical vibration's kinetic energy is 100% Br, and the highest one's 51% Br and 48% Pt.", "The structure's symmetry forbids piezoelectricity."]}, "run_times": {"this_property": ["r²SCAN+rVV10 finite-difference Γ-point phonons with their ground state (7 atoms, 72 k-points): 19 s on 16 vCPUs (AMD EPYC).", "r²SCAN DFPT permittivity and Born charges with their ground state (7 atoms, 72 k-points, further k-points of its own for the field's response): 30 s on 4 vCPUs (AMD EPYC).", "Together these used 7.1 vCPU-minutes."]}}